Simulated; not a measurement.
{"formula": "C6H8N4S", "space_group": "C2/c", "property": "spin–orbit splittings at the band edges", "method": {"name": "r²SCAN with spin–orbit coupling", "program": "dft", "known_error": "In our tests on 11 semiconductors with no atom heavier than tellurium, r²SCAN's split-off energies were typically 5% under the measured ones (in Carrier and Wei, arXiv:cond-mat/0403409), while its gaps are usually too narrow, and its spin splittings have had only one test against measurement (Sakano et al., arXiv:1205.3005)."}, "notes": ["The bands, and so the gap, were made self-consistent with spin–orbit coupling, with no atom moved.", "The crystal has an inversion, which with time reversal keeps every level twofold, so no band's spins are split.", "Coordinates of k are in the reciprocal axes of the conventional cell.", "The remaining notes are on the crystal's structure and ground state.", "In a crystal of molecules, the gap in r²SCAN+rVV10 was typically 35 to 45% narrower than by G₀W₀ in our tests."], "values": {"r²SCAN_gap_without_the_coupling_eV": 3.09, "r²SCAN_gap_with_the_coupling_eV": 3.09, "valence_top_at": "near k = (0.01, 0.55, 0.01)", "conduction_bottom_at": "near k = (0.67, 0, −0.62)", "valence_spin_splitting_meV": 0, "valence_spin_splitting_coefficient_α_eV_Å": 0, "conduction_spin_splitting_meV": 0, "conduction_spin_splitting_coefficient_α_eV_Å": 0}, "structure": {"cell": {"a": 15.159, "b": 10.052, "c": 11.026, "beta": 122.38}, "sites": [["C", "8f", 0.0952, 0.1331, 0.0145], ["C", "8f", 0.1118, 0.0158, 0.9644], ["C", "8f", 0.1235, 0.2599, 0.866], ["C", "8f", 0.1268, 0.4922, 0.3618], ["C", "8f", 0.1379, 0.0237, 0.8611], ["C", "8f", 0.1444, 0.1467, 0.8111], ["H", "8f", 0.0469, 0.3154, 0.4708], ["H", "8f", 0.0768, 0.1325, 0.0971], ["H", "8f", 0.107, 0.0788, 0.507], ["H", "8f", 0.1095, 0.4334, 0.0204], ["H", "8f", 0.1353, 0.3819, 0.7254], ["H", "8f", 0.1543, 0.0663, 0.3226], ["H", "8f", 0.1719, 0.3017, 0.5325], ["H", "8f", 0.1688, 0.1569, 0.7354], ["N", "8f", 0.0999, 0.2533, 0.9663], ["N", "8f", 0.1144, 0.4819, 0.4725], ["N", "8f", 0.1179, 0.3598, 0.5363], ["N", "8f", 0.1289, 0.3834, 0.8139], ["S", "8f", 0.1441, 0.3592, 0.2826]], "relaxed_in": "r²SCAN+rVV10", "starting_structure": "a measured one from the Crystallography Open Database"}, "ground_state": {"method": "r²SCAN+rVV10", "program": "dft", "energy_above_hull_meV_per_atom": 194, "magnetic_order": "none"}, "notes_on_the_results": {"notes": ["Without the coupling, neither edge is a threefold level that lies clear of the other bands, so no split-off energy is given.", "The remaining notes are on the crystal's structure and ground state.", "Its volume ends 6% smaller than in the measured structure from which it began. The calculation leaves out thermal and zero-point expansion."]}, "run_times": {"this_property": ["r²SCAN single point, 2 runs (76 atoms): 20 s (16 k-points) and 63 s (60 k-points) on 4 vCPUs (Intel Xeon 6975P-C).", "r²SCAN single point with band energies (76 atoms, 16 k-points, bands at 47 k-points): 25 s on 16 vCPUs (AMD EPYC).", "r²SCAN single point with band energies (76 atoms, 16 k-points, bands at 39 k-points): 3 s on one H100 GPU.", "r²SCAN+SOC single point with band energies (76 atoms, 16 k-points, with a search for the band edges over many further k-points): 47 s on 16 vCPUs (Intel Xeon).", "Together these used 25 vCPU-minutes and 3 s of an H100."]}}